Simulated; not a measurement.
{"formula": "Ca6As3P", "space_group": "P2_1/c", "property": "spin–orbit splittings at the band edges", "method": {"name": "r²SCAN with spin–orbit coupling", "program": "dft", "known_error": "In our tests on 11 semiconductors with no atom heavier than tellurium, r²SCAN's split-off energies were typically 5% under the measured ones (in Carrier and Wei, arXiv:cond-mat/0403409), while its gaps are usually too narrow, and its spin splittings have had only one test against measurement (Sakano et al., arXiv:1205.3005)."}, "notes": ["The bands, and so the gap, were made self-consistent with spin–orbit coupling, with no atom moved.", "The crystal has an inversion, which with time reversal keeps every level twofold, so no band's spins are split.", "The remaining notes are on the crystal's structure and ground state.", "The gap in r²SCAN+rVV10 is typically 20 to 30% too narrow, by our tests."], "structure": {"cell": {"a": 7.226, "b": 7.651, "c": 12.611, "beta": 124.7}, "sites": [["Ca", "4e", 0.1183, 0.186, 0.4295], ["Ca", "4e", 0.2369, 0.6935, 0.4225], ["Ca", "4e", 0.4001, 0.078, 0.2528], ["As", "2a", 0, 0, 0], ["As", "4e", 0.2233, 0.0725, 0.7474], ["P", "2d", 0.5, 0, 0.5]], "relaxed_in": "r²SCAN+rVV10", "starting_structure": "a calculated one from the Alexandria database"}, "values": {"r²SCAN_gap_without_the_coupling_eV": 1.57, "r²SCAN_gap_with_the_coupling_eV": 1.55, "valence_top_at": "Γ", "conduction_bottom_at": "Γ", "valence_spin_splitting_meV": 0, "valence_spin_splitting_coefficient_α_eV_Å": 0, "conduction_spin_splitting_meV": 0, "conduction_spin_splitting_coefficient_α_eV_Å": 0}, "ground_state": {"method": "r²SCAN+rVV10", "program": "dft", "energy_above_hull_meV_per_atom": 55, "magnetic_order": "none"}, "notes_on_the_results": {"notes": ["Without the coupling, neither edge is a threefold level that lies clear of the other bands, so no split-off energy is given."]}, "run_times": {"this_property": ["r²SCAN single point (20 atoms, 24 k-points): 15 s on 4 vCPUs (AMD EPYC).", "r²SCAN single point (20 atoms, 72 k-points): 12 s on 16 vCPUs (AMD EPYC).", "r²SCAN single point with band energies (20 atoms, 24 k-points, bands at 53 k-points): 16 s on 16 vCPUs (AMD EPYC).", "r²SCAN single point with band energies (20 atoms, 24 k-points, bands at 5 k-points): 16 s on 4 vCPUs (AMD EPYC).", "r²SCAN+SOC single point with band energies (20 atoms, 24 k-points, with a search for the band edges over many further k-points): 29 s on 16 vCPUs (AMD EPYC).", "Together these used 17 vCPU-minutes."]}}